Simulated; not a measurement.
{"formula": "CdZnS2", "space_group": "Cm", "property": "lattice thermal conductivity", "of": {"temperature_K": 600}, "method": {"name": "the phonons' Boltzmann equation with three-phonon, four-phonon and isotope scattering, and wave-like tunnelling between branches, on forces from r²SCAN", "program": "The DFT code, phono3py 4.13 and FourPhonon 1.3, with our own scripts for the force constants", "known_error": "In our tests near 300 K, some in PBEsol, crystals that were too anharmonic for this method or had imaginary modes came out at 0.3 to 4 times the measured value."}, "notes": ["Cd and Zn are ordered here on sites with like surroundings, over which a real sample may mix them at random. The conductivity is the ordered model's. Scattering by disorder is left out, so the disordered alloy's may be several times lower, above all where it mixes unlike masses.", "An element's sites are numbered in the order in which the structure lists them.", "Wavevectors q are in the reciprocal axes of the conventional cell.", "The remaining notes are on the crystal's structure and ground state.", "The gap in r²SCAN is typically 20 to 30% too narrow, by our tests."], "caution": "Some of these results are doubtful; see the notes after them.", "values": {"conductivity_W_per_m_K": null}, "structure": {"cell": {"a": 13.169, "b": 3.954, "c": 6.942, "beta": 99.64}, "sites": [["Cd", "2a", 0, 0, 0], ["Cd", "2a", 0.2431, 0, 0.7322], ["Zn", "2a", 0.4918, 0, 0.4828], ["Zn", "2a", 0.7483, 0, 0.245], ["S", "2a", 0.1955, 0, 0.0718], ["S", "2a", 0.4381, 0, 0.7856], ["S", "2a", 0.6717, 0, 0.5258], ["S", "2a", 0.9286, 0, 0.3181]], "relaxed_in": "r²SCAN", "starting_structure": "a calculated one from the Alexandria database"}, "ground_state": {"method": "r²SCAN", "program": "dft", "energy_above_hull_meV_per_atom": 14, "magnetic_order": "none"}, "notes_on_the_results": {"notes": ["The conductivity isn't settled, since in displacements as large as thermal motion's at 600 K the cubic forces are 31.3% of the harmonic ones, and we trust force constants of the lattice at rest only up to 30%. Its phonons' widths are on average 3.1% of their frequencies. The fitted force constants give no imaginary phonon.", "The solution itself came to 3.79 W/(m K), as a mean over directions. That and the figures below may be far off, and count as no values. In our tests, crystals that were too anharmonic mostly came out at 0.4 to 0.9 times their measured conductivities, but CuI at 4 times. The force constants were fitted to the forces in 178 randomly displaced supercells, with Born charges found by perturbation theory with r²SCAN.", "By direction, the solution came to 3.54 W/(m K) along a, 4.04 along b and 3.81 along c.", "The heat capacity is 1.82 MJ/(m³ K). In displacements as large as classical thermal motion's, the cubic forces are 31% of the harmonic ones. The strongest bonds set that figure, which says little of a loosely held atom. Over all the modes, most of which carry little heat, the phonons' widths are on average 3.1% of their frequencies. Four-phonon collisions make 32% of the scattering of those that carry the heat.", "Half of the heat is carried by phonons below 36 cm⁻¹, and nine tenths below 88, in a spectrum that reaches 331 and whose widest gap runs from 184 to 241. Half is carried by free paths of over 56 nm, in modes that hold 0.72% of the heat capacity. Half is carried by phonons that are faster than 2.2 km/s, and half by those that live longer than 24 ps. These medians follow whichever modes still carry the heat, so more scattering can raise them.", "By frequency, in steps of 20 cm⁻¹ from zero, the shares of the heat are 16, 42, 22, 8, 4, 3 and 3%, with 3% above 140. By branch, counted from the lowest at each wavevector, the first 6 carry 26, 32, 18, 5, 3 and 3%, and the other 18 together 12%.", "These are the 8 modes with the largest shares of the heat on this mesh of 1,350 wavevectors, each with its number of equivalent wavevectors, its frequency, speed and lifetime, and their joint share: branch 3 at q = (0, 0, 1/9), ×2, 25 cm⁻¹, 4.8 km/s, 72 ps, 2.8%; branch 3 at q = (1/5, 0, 0), ×2, 27 cm⁻¹, 5.1 km/s, 51 ps, 2.1%; branch 3 at q = (1/5, 1/15, 0), ×4, 35 cm⁻¹, 4.4 km/s, 31 ps, 1.8%; branch 2 at q = (0, 0, 1/9), ×2, 14 cm⁻¹, 2.5 km/s, 160 ps, 1.8%; branch 2 at q = (0, 1/15, 1/9), ×4, 19 cm⁻¹, 3.4 km/s, 51 ps, 1.8%; branch 3 at q = (0, 1/15, 0), ×2, 27 cm⁻¹, 4.6 km/s, 45 ps, 1.7%; branch 3 at q = (0, 1/15, 1/9), ×4, 38 cm⁻¹, 4.8 km/s, 22 ps, 1.5%; branch 2 at q = (1/5, 0, 0), ×2, 11 cm⁻¹, 2.3 km/s, 180 ps, 1.5%. The modes nearest Γ also stand for the longer waves that the mesh misses, so their shares, and those of the lowest frequencies, depend on the mesh. The four-phonon rates are sampled at random, so the lifetime and share of a mode that is scattered mostly that way can be far off.", "It would be 58% higher without four-phonon scattering, 1% higher with one isotope of each element, and the same by relaxation times, which treat every collision as resisting the flow. Tunnelling between modes gives 4% of it, or 0.14 W/(m K), which is left out of the shares of the heat above. Our own correction for the longest sound waves, which phono3py's mesh samples poorly, gives 12% of the conductivity. In grains of 100 nm, whose walls scatter every phonon, it is 2.33 W/(m K), or 61% as much. That includes 0.15 W/(m K) of tunnelling, which was calculated again with the walls' scattering added to the modes' widths. Of the heat in those grains, tunnelling aside, half is carried below 47 cm⁻¹ and nine tenths below 116, and the lowest three branches carry 63%. With tunnelling, the conductivity within such a grain is 2.04 W/(m K) along a, 2.75 along b and 2.23 along c. Tunnelling isn't calculated again for the mean values without four-phonon scattering and with one isotope of each element, but is held at 0.14 W/(m K).", "By the fitted force constants, the lowest optical mode at Γ is 45 cm⁻¹, moving the atoms mostly along b, with 81% of its kinetic energy on Cd (46% on Cd1 and 35% on Cd2) and 16% on S; and the lowest mode of the waves that double the cell, at the zone-boundary point q = (1, 0, 0), is 39 cm⁻¹, moving the atoms mostly along b, with 74% of its kinetic energy on Cd (74% on Cd1) and 18% on S (15% on S2). Under 40 cm⁻¹ the fit can be off by tens of cm⁻¹, and can hide a weak instability. A mode can be low because its atoms are heavy, so these shares needn't show which atom is held most loosely.", "A separate calculation of its harmonic spectrum, by frozen waves, found no imaginary mode at its own wavevectors.", "The remaining notes are on the crystal's structure and ground state.", "Another structure of this formula, one built by analogy in space group I-42d, lies 6 meV per atom below the crystal."]}, "run_times": {"this_property": ["Drawing of randomly displaced supercells: 2 s on 4 vCPUs (Intel Xeon).", "r²SCAN single point, 86 runs: from 6 s (40 atoms, 2×2×2 k-mesh) to 21 s (40 atoms, 3×3×3 k-mesh) on 16 vCPUs (AMD EPYC), summing to 15 min.", "r²SCAN single point, 96 runs: from 12 s (24 atoms, 2×2×2 k-mesh) to 30 s (32 atoms, 12 k-points) on 4 vCPUs (AMD EPYC), summing to 31 min.", "r²SCAN DFPT permittivity and Born charges with their ground state (8 atoms, 80 k-points, further k-points of its own for the field's response): 30 s on 16 vCPUs (AMD EPYC).", "phono3py and FourPhonon, phonon Boltzmann transport with three-phonon scattering and randomly sampled four-phonon processes, after a fit of force constants to given forces (8 atoms, 1,350 three-phonon q-points): 5.2 min on 16 vCPUs (AMD EPYC).", "Together these used 7.5 vCPU-hours."]}}